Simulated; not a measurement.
{"formula": "Ba3MgPt2O9", "space_group": "P-3m1", "property": "band gap", "method": {"name": "HSE06, without phonons or spin–orbit coupling", "program": "The DFT code, with its own PAW data", "known_error": "In our one test on a magnet of a 4d or 5d metal HSE06's gap was about 2 eV wider than the measured one, and in 44 magnetic insulators of 3d metals it missed by 0.7 eV on average."}, "notes": ["HSE06 with spin–orbit coupling isn't set up here for magnets.", "Spin–orbit coupling, which is left out, may change this gap.", "The remaining notes are on the crystal's structure and ground state.", "Without a U, r²SCAN can turn an insulating oxide or halide with moments into a metal.", "r²SCAN can give a metal moments that are too large, or that the real one lacks, and can choose the wrong order."], "caution": "Some of these results are doubtful; see the notes after them.", "values": {"band_gap_eV": 0.45, "gap_type": null, "least_direct_gap_eV": null, "band_gap_with_spin_orbit_eV": null, "sizes_of_the_largest_moments_within_atomic_spheres_μB": {"Pt": 0.39, "O": 0.16}}, "structure": {"cell": {"a": 5.725, "c": 7.015}, "sites": [["Ba", "1a", 0, 0, 0], ["Ba", "2d", "1/3", "2/3", 0.334], ["Mg", "1b", 0, 0, 0.5], ["Pt", "2d", "1/3", "2/3", 0.83], ["O", "3e", 0.5, 0, 0], ["O", "6i", 0.1719, 0.8281, 0.6722]], "relaxed_in": "r²SCAN", "starting_structure": "a calculated one from the Alexandria database"}, "ground_state": {"method": "r²SCAN", "program": "dft", "energy_above_hull_meV_per_atom": 51, "band_gap_eV": 0.0, "band_gap_with_spin_orbit_eV": 0.0, "magnetic_order": "ferromagnetic"}, "notes_on_the_results": {"notes": ["By itself the majority spin has a gap of 1.98 eV, and the minority spin one of 0.45.", "The band edges were sought over the whole zone, but the least direct gap wasn't.", "HSE06's state is the lowest that the DFT code found in a search among other orbitals, spin states and valences, in the ground state's cell and magnetic order.", "It lies 6.2 meV per atom below the state that HSE06 reaches without a search, which has no gap.", "Its electrons have less symmetry than the structure, which wasn't relaxed in that state.", "A distortion would probably widen the gap.", "The search can miss a lower state, and doesn't try orders of the charges or orbitals that need a larger cell.", "The gap is from a k-mesh of 100 points, and changes by under 1% on one of 294.", "HSE06 can hold up moments and open a false gap in a compound of a 4d or 5d metal that is really a metal, as many ruthenates and molybdates are.", "The remaining notes are on the crystal's structure and ground state.", "The crystal lies 51 meV per atom above another structure of this formula, one built by analogy with a form of Ba₃MgIr₂O₉, in space group P6_3/mmc.", "The Pt ions lie on a symmetry axis and, by a rough count from the net moment, may have their d level partly filled. Uniform strains that split it led to no clearly lower state, but no run started from a Jahn–Teller distortion that alternates from ion to ion. So r²SCAN could have missed a gap that needs such a distortion, or an order of the orbitals or charges.", "The ground state's Fermi level lies about 0.3 eV below a gap of about 0.5 eV, with 2 holes between them for every 15 atoms.", "The moments vanish in a run with spin–orbit coupling, so the magnetic order that is given may exist only without it."]}, "run_times": {"this_property": ["HSE06 single point (15 atoms, 100 k-points, spin-polarised): 43 s on 16 vCPUs (Intel Xeon).", "HSE06 search for a lower state of the electrons (15 atoms, 100 k-points, spin-polarised): 13 min on 16 vCPUs (Intel Xeon).", "HSE06 single point with a search for the band edges (15 atoms, 100 k-points, spin-polarised): 70 s on 16 vCPUs (Intel Xeon).", "HSE06 single point with a search for the band edges, on a denser k-mesh (15 atoms, 294 k-points, spin-polarised): 2.8 min on 16 vCPUs (Intel Xeon).", "Together these used 4.6 vCPU-hours."]}}